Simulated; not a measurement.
{"formula": "MnTaNbO6", "space_group": "P2_12_12", "property": "band gap and magnetic moments under pressure", "method": {"name": "r²SCAN+U (U = 1.7 eV on Mn), from cells of slightly less and more volume with the shape and atoms relaxed, at 0 K", "program": "dft", "known_error": "In our tests of r²SCAN on nine mostly stiff crystals without moments, the gap's dE/d ln V was on average 1.0 eV from the measured one and its dE/dP 7 meV per GPa, though a soft crystal's error per GPa can be many times that, and those tests say nothing of a magnet's slopes."}, "notes": ["The slopes leave out spin–orbit coupling, which can change them.", "The remaining notes are on the crystal's structure and ground state.", "In our tests on oxides of divalent Mn or Ni, the gap in r²SCAN with a U was mostly too narrow, by up to 1.8 eV.", "r²SCAN+U can choose the wrong magnetic order, or give one to a crystal that really has none."], "structure": {"cell": {"a": 5.086, "b": 14.456, "c": 5.786}, "sites": [["Mn", "2a", 0, 0, 0.069], ["Mn", "2b", 0, 0.5, 0.5806], ["Ta", "4c", 0.0115, 0.3368, 0.0742], ["Nb", "4c", 0.0118, 0.1612, 0.5677], ["O", "4c", 0.1548, 0.4178, 0.8695], ["O", "4c", 0.1542, 0.0815, 0.3647], ["O", "4c", 0.1587, 0.7436, 0.3774], ["O", "4c", 0.1647, 0.7549, 0.8788], ["O", "4c", 0.1903, 0.4008, 0.351], ["O", "4c", 0.19, 0.0991, 0.8469]], "relaxed_in": "r²SCAN+U (U = 1.7 eV on Mn)", "starting_structure": "a calculated one from the Materials Project"}, "values": {"gap_slope_with_pressure_meV_per_GPa": -39.3, "gap_slope_with_log_volume_eV": 5.84, "least_direct_gap_slope_with_log_volume_eV": 6.02, "log_moment_slope_with_log_volume": 0.12, "hydrostatic_bulk_modulus_GPa": 149}, "ground_state": {"method": "r²SCAN+U", "program": "dft", "energy_above_hull_meV_per_atom": 0, "band_gap_eV": 2.73, "band_gap_with_spin_orbit_eV": 2.72, "magnetic_order": "ferrimagnetic"}, "notes_on_the_results": {"notes": ["With 2% less and more volume (steps of 0.02 in ln V), and the shape and atoms relaxed, in the same magnetic order, the pressure changes by +3.12 and −2.82 GPa, which is a bulk modulus of 149 GPa. Each 1% of volume changes a by 0.25%, b by 0.30% and c by 0.44%.", "The r²SCAN+U gap changes by −114 meV when squeezed and by +120 meV when stretched, so dE/d ln V is 5.84 eV and dE/dP is −39.3 meV per GPa.", "The least direct gap changes by −117 meV when squeezed and by +124 meV when stretched, so its dE/d ln V is 6.02 eV and its dE/dP is −40.6 meV per GPa.", "The integral of the spin density's size, which is 0.54 μB per atom, changes by −0.26% when squeezed and by +0.24% when stretched, so d ln m/d ln V is 0.12.", "The remaining notes are on the crystal's structure and ground state.", "Its opposed Mn moments are equal, as in an antiferromagnet, and it counts as ferrimagnetic only because no symmetry relates their sites."]}, "run_times": {"this_property": ["r²SCAN+U relaxation in a fixed cell, 6 runs (36 atoms, 100 k-points, spin-polarised): from 2.1 min (4 steps) to 2.9 min (6 steps) on 16 vCPUs (AMD EPYC), summing to 14 min.", "r²SCAN+U single point with band energies, 3 runs (36 atoms, 100 k-points, spin-polarised): from 74 s (bands at 56 k-points) to 93 s (bands at 57 k-points) on 16 vCPUs (AMD EPYC), summing to 4.2 min.", "Together these used 4.9 vCPU-hours."]}}